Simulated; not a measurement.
{"formula": "BaNiCuAs2", "space_group": "I-4m2", "property": "relaxed structure and formation energy", "method": {"name": "r²SCAN", "program": "dft", "known_error": "On compounds other than oxides and halides in our tests, it missed measured formation enthalpies by 0.06 eV per atom and volumes by 1.6% on average. Its competing phases and elements may have used any of our builds. Put on one zero, their energies agreed within 0.13 meV per atom in nine of ten, but about one magnetic run in fifty ended in another state."}, "notes": ["A learned potential took the relaxation's first steps, and DFT finished it. No distortion of lower symmetry was looked for, except any that an order of spins or orbitals brings, so the crystal may be unstable against one.", "The hull is built from a list of measured and predicted phases of these elements, in the same method. Most of those were relaxed by a learned potential and then loosely by DFT, which in a few left the potential's cell as it was.", "In our tests the cohesive energies of 22 transition metals missed by 0.4 eV per atom on average, and a compound carries its elements' errors in proportion.", "The states at the Fermi level are averaged over about 0.1 eV.", "Our list of phases has no other structure of this formula, so none was compared."], "structure": {"cell": {"a": 4.147, "c": 11.888}, "sites": [["Ba", "2a", 0, 0, 0], ["Ni", "2c", 0, 0.5, 0.25], ["Cu", "2d", 0, 0.5, 0.75], ["As", "4e", 0, 0, 0.3498]], "relaxed_in": "r²SCAN", "before_relaxation": {"source": "a calculated one from the Alexandria database", "space_group": "I-4m2", "cell": {"a": 4.218, "c": 11.662}, "sites": [["Ba", "2a", 0, 0, 0], ["Ni", "2c", 0, 0.5, 0.25], ["Cu", "2d", 0, 0.5, 0.75], ["As", "4e", 0, 0, 0.352]]}}, "values": {"formation_energy_eV_per_atom": -0.666, "energy_above_hull_meV_per_atom": 21, "cohesive_energy_eV_per_atom": 3.93, "band_gap_eV": 0.0, "states_at_fermi_level_per_eV_per_atom": 0.57, "unenhanced_sommerfeld_coefficient_mJ_per_K2_per_mol_of_atoms": 1.34, "density_g_per_cm3": 6.65, "volume_Å3_per_atom": 20.44, "magnetic_order": "none", "dimensions_of_bonding": 3, "is_polar": false, "nearest_neighbours_Å": {"Cu–As": 2.39, "Ni–As": 2.39, "Ba–As": 3.43}, "neighbours": {"Ba": "8 As at 3.43 Å [BaAs₈ cube; 2 more As at 4.16 Å]", "Ni": "4 As at 2.39 Å and 4 Cu at 2.93 Å [NiAs₄ tetrahedron, angles 104 to 120°]", "Cu": "4 As at 2.39 Å and 4 Ni at 2.93 Å [CuAs₄ tetrahedron, angles 104 to 120°]", "As": "2 Ni at 2.39 Å, 2 Cu at 2.39 Å and 4 Ba at 3.43 Å"}, "shortest_distances_of_other_pairs_Å": {"Ba–Ni": 3.62, "Ba–Cu": 3.62}, "lowest_mixture_of_other_formulas": [{"formula": "Ba2Cu3As4", "space_group": "Ibam", "share_of_atoms": 0.457, "formation_energy_eV_per_atom": -0.692, "structure_is_by_analogy": true}, {"formula": "BaNi9As5", "space_group": "P6_3/mmc", "share_of_atoms": 0.333, "formation_energy_eV_per_atom": -0.484, "structure_is_from": "the Materials Project"}, {"formula": "BaCuAs", "space_group": "P6_3/mmc", "share_of_atoms": 0.143, "formation_energy_eV_per_atom": -0.905, "structure_is_from": "the Materials Project"}, {"formula": "Ba3As4", "space_group": "Fdd2", "share_of_atoms": 0.067, "formation_energy_eV_per_atom": -1.203, "structure_is_by_analogy": true}], "energy_above_that_mixture_meV_per_atom": 21}, "notes_on_the_results": {"notes": ["Through its 8 As, Ba shares faces with 4 Ba, edges with 4 Ba, 4 Ni and 4 Cu, and corners with 8 Ni and 8 Cu. Through its 4 As, Ni shares edges with 4 Ba and 4 Cu, and corners with 8 Ba and 4 Ni (Ni–As–Ni 120°). Through its 4 As, Cu shares edges with 4 Ba and 4 Ni, and corners with 8 Ba and 4 Cu (Cu–As–Cu 120°).", "The formation energy is relative to bcc Ba, ferromagnetic fcc Ni, fcc Cu and black As (not its usual form).", "No lower state came from starting with parallel or opposed spins."]}, "run_times": {"relaxation_and_ground_state": ["The learned potential PET-OMat, first guess at the structure, which DFT may not use (5 atoms): 11 s on 4 vCPUs (AMD EPYC).", "r²SCAN single point, 8 runs: from 8 s (5 atoms, 288 k-points, light settings) to 24 s (10 atoms, 144 k-points, spin-polarised, light settings) on 4 vCPUs (AMD EPYC), summing to 1.9 min.", "r²SCAN single point (10 atoms, 144 k-points, spin-polarised, light settings): 10 s on 16 vCPUs (AMD EPYC).", "r²SCAN relaxation, 2 runs (5 atoms): 15 s (400 k-points, 4 steps) and 25 s (864 k-points, 5 steps) on 4 vCPUs (AMD EPYC).", "r²SCAN single point with band energies (5 atoms, 512 k-points, bands at 187 k-points): 23 s on 4 vCPUs (AMD EPYC).", "Together these used 15 vCPU-minutes."]}}